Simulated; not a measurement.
{"formula": "Co2MnGe", "space_group": "Fm-3m", "property": "a calculation that gave no result", "of": {"calculation": "a search for hops in a learned potential", "settings": {"ion": "Co", "by": "vacancy"}}, "method": {"name": "a search for hops in a learned potential, for the crystal as relaxed in r²SCAN", "program": "UPET 0.3.1, and the DFT code"}, "notes": ["The remaining notes are on the crystal's structure and ground state.", "r²SCAN can give a metal moments that are too large, or that the real one lacks, and can choose the wrong order."], "structure": {"cell": {"a": 5.685}, "sites": [["Co", "8c", 0.25, 0.25, 0.25], ["Mn", "4a", 0, 0, 0], ["Ge", "4b", 0.5, 0.5, 0.5]], "relaxed_in": "r²SCAN", "starting_structure": "a calculated one from the Materials Project"}, "ground_state": {"method": "r²SCAN", "program": "dft", "energy_above_hull_meV_per_atom": 0, "magnetic_order": "ferromagnetic"}, "notes_on_the_results": {"notes": ["No barrier is given for Co by vacancies, since the lowest path that was found between Co's own sites needs a hop of 2.84 Å, while Ge's lie 2.46 Å from them, so that a cycle of jumps through those, which isn't tried, may be lower. So DFT had no sound path to calculate. The search ran in the learned potential PET-OMat, in a supercell of 64 atoms that repeats every 9.8 Å, with the crystal's lattice held. The vacancy and its saddles were then relaxed again in a cell of 256 atoms (16.1 Å), whose energies are given. Energies are counted from the vacancy's lowest form. The lowest hop is one of 2.84 Å along ⟨100⟩, with its saddle at 3.42 eV. Of 2 candidate hops, 1 was followed to a saddle. As the potential relaxes them, without DFT, the hops that it followed to a saddle cross the crystal in all three directions at 3.42 eV, which fails a check and may be far off. That figure doesn't count as a value. Every barrier, place, length and energy here, but the perfect crystal's, comes from structures that the learned potential relaxed and DFT didn't. Within one search, any second potential only recalculates the energies, with no atom moved, and its figures aren't given here."]}, "run_times": {"this_calculation": ["The learned potential PET-OMat, relaxations and nudged elastic bands for a vacancy's hops, then single points of the smaller cell in MACE-MPA-0 (63 atoms, at least 1 path, minima and saddles relaxed again with 255 atoms): 89 s on 16 vCPUs (AMD EPYC)."]}}